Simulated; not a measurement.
{"formula": "RuIn3", "space_group": "P4_2/mnm", "property": "point defect", "of": {"defect": "Sn on In's site", "site": ["In", "8j", 0.3449, 0.3449, 0.2636]}, "method": {"name": "HSE06 supercell at one k-point, with the atoms held where r²SCAN left them after a search in PBEsol, and corrected for its size", "program": "VASP 6.6.1, with our DFT code for the band gap and the permittivities, our DFT code for the step to the valence-band top, and pydefect 0.10.1 for the correction", "known_error": "Twenty donors' levels were 0.13 eV from measured ones on average, but the eight deeper than 0.1 eV were 0.3 off and the worst 1.2. Any check of this hybrid's levels against measurement, here or in the notes, used r²SCAN's step from the supercell's highest filled level to the valence-band top. None was repeated with the hybrid's own step, which is used here. That step is calculated in our DFT code, and is taken to be the same in VASP."}, "notes": ["Charges from +1 to −1 were calculated, in a supercell of 48 atoms whose images lie 9.9 Å apart. There, at one mean-value k-point, away from Γ, VASP relaxed nine defect structures with PBEsol, and then, with r²SCAN, the best at each charge that the defect held. A relaxation stops, often at its first step in the second functional, once it is predicted to gain under 4 meV more in the first or 8 meV in the second, and that gain is counted. One that runs out of steps may have up to 50 meV left. The size correction (after Kumagai and Oba) uses a static permittivity of 35 to 39 by axis. Of two sites it is on the one that is lowest at a charge of +1, by 0.13 eV in PBEsol. Its other charges were started only there, and on another site its levels may differ.", "Only the nearest neighbours are listed, so longer bonds may be left out.", "The remaining notes are on the crystal's structure and ground state.", "In an intermetallic compound, boride, carbide or silicide of a transition metal, the gap in r²SCAN can be too wide as well as too narrow."], "caution": "Some of these results are doubtful; see the notes after them.", "structure": {"cell": {"a": 7.023, "c": 7.298}, "sites": [["Ru", "4f", 0.1561, 0.1561, 0], ["In", "4c", 0, 0.5, 0], ["In", "8j", 0.3449, 0.3449, 0.2636]], "relaxed_in": "r²SCAN", "starting_structure": "a calculated one from the Materials Project"}, "values": {"host_band_gap_eV": 0.56, "stable_charges": [1, 0], "further_charges_may_be_stable": true, "transition_levels": [{"charges": "+1/0", "above_valence_band_eV": null, "below_conduction_band_eV": null}]}, "ground_state": {"method": "r²SCAN", "program": "our DFT code", "energy_above_hull_meV_per_atom": 0, "magnetic_order": "none"}, "notes_on_the_results": {"notes": ["VASP then ran HSE06 on three of the defect's structures and on the perfect cell, with the atoms held. Those are the states that were stable in r²SCAN or might become so, and the hybrid hasn't tested any other charge. The valence-band top is the perfect cell's highest level, moved by HSE06's own step from its k-point to the true top, and the gap of 0.6 eV is HSE06's by our DFT code. The step from the perfect cell's highest filled level to the valence-band top is 0.44 eV, by two HSE06 runs in our DFT code on r²SCAN's structures: the perfect supercell at its one k-point, and the crystal's own cell on a k-mesh. Having only one k-point shifts that level, usually downwards through the exact exchange, and counting the step from it cancels that error.", "A carrier is widely spread in the hybrid. In so small a cell its exchange with itself and the size correction then make its level too deep, so that isn't settled.", "As the Fermi level rises through the gap, the defect's charge goes from +1 to 0. (+1/0) isn't settled, and came out 0.46 eV above the valence-band top and 0.11 eV below the conduction-band bottom. No negative state was found to be stable in the gap (though the crossing (0/−1) lies only 0.12 eV inside the conduction band).", "Counting from the valence-band top, the study from r²SCAN's energies, in the same gap, has (+1/0) at 0.54 eV.", "At a charge of +1, it has 3 Ru at 2.64 to 2.73 Å and 3 In at 3.11 to 3.19 Å, where In had 3 Ru at 2.69 to 2.78 Å and 3 In at 3.08 to 3.17 Å. At a charge of 0, with one unpaired electron and 72% of the atoms' spin on four Ru, it has 3 Ru at 2.66 to 2.75 Å and 3 In at 3.09 to 3.18 Å, where In had 3 Ru at 2.69 to 2.78 Å and 3 In at 3.08 to 3.17 Å.", "At a charge of 0 a carrier has a wide orbital, which in so small a cell gains up to 0.12 eV too much by exchange with itself, so it may be bound that much less.", "This method has missed carriers that trap themselves on low-spin Co in its oxides, so it may miss one on Ru here, and a level near a band edge may in truth be deeper. At a charge of −1 each of the search's usual starting structures that settled in PBEsol left the extra electrons in its conduction band, which lies too low, or just below it, in an orbital that reaches far from the defect. In the perfect supercell, the best of nine other k-points puts the lowest empty level 0.09 eV higher than the usual one does. So four distorted starting structures were relaxed again at that k-point, whose total energies can't be set against the usual one's. None gave a settled structure with those electrons localised below the usual k-point's conduction band. A DX centre isn't ruled out."]}, "run_times": {"this_property": ["Our DFT code, r²SCAN single point (16 atoms, 36 k-points): 10 s on 4 vCPUs (AMD EPYC).", "Our DFT code, HSE06 single point with band energies (16 atoms, 54 k-points, bands at 7 k-points): 4.2 min on 16 vCPUs (AMD EPYC).", "Our DFT code, r²SCAN single point with band energies (16 atoms, 54 k-points, bands at 4 k-points): 9 s on 4 vCPUs (AMD EPYC).", "Our DFT code, r²SCAN DFPT Γ-point phonons, permittivity and Born charges with their ground state (16 atoms, 108 k-points, 108-point k-mesh for the density and further k-points of its own for the field's response): 2.0 min on 16 vCPUs (AMD EPYC).", "pydefect, finite-size charge corrections, 11 runs: 2 to 3 s each on 4 vCPUs, summing to 28 s.", "Our DFT code, HSE06 single point of the perfect supercell for the step to the valence-band top (48 atoms, 1 k-point): 15 s on 16 vCPUs (Intel Xeon).", "Our DFT code, HSE06 single point with band edges for the step to the valence-band top (16 atoms, 64 k-points): 29 s on 16 vCPUs (Intel Xeon).", "Its runs, timed or not, include those on the perfect crystal, and the semilocal search for the defect's structures."]}}